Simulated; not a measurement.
{"formula": "FeTi6N4", "space_group": "Cmcm", "property": "Mössbauer parameters", "of": {"nucleus": "57Fe"}, "method": {"name": "r²SCAN", "program": "dft", "known_error": "In our tests its isomer shifts missed 37 measured ones by 0.07 mm/s on average, and its splittings were typically a quarter off, but far more in FeSi, FeP and FeSe and where d orbitals are nearly degenerate."}, "notes": ["The parameters are for atoms at rest. Velocities are for the γ ray of 14.41 keV. The splitting has the sign of eQVzz, for the excited level's tabulated quadrupole moment Q of +160 mb (Stone, IAEA, INDC(NDS)-0833, 2021).", "The isomer shift is against α-iron, at room temperature, from the density at the nucleus by a straight line that is fitted to the measured shifts of 37 sites.", "Where the asymmetry is near 1, the signs and Vzz's axis say little."], "values": {"sites": {"Fe": {"isomer_shift_mm_per_s": -0.51, "quadrupole_splitting_mm_per_s": 1.0, "Vzz_1e21_V_per_m2": 5.4, "asymmetry": 0.83, "Vzz_axis": "along a"}}}, "structure": {"cell": {"a": 2.988, "b": 10.12, "c": 15.78}, "sites": [["Fe", "4c", 0, 0.1636, 0.25], ["Ti", "4a", 0, 0, 0], ["Ti", "4c", 0, 0.8442, 0.25], ["Ti", "8f", 0, 0.2758, 0.0814], ["Ti", "8f", 0, 0.4564, 0.6541], ["N", "8f", 0, 0.0924, 0.621], ["N", "8f", 0, 0.3618, 0.5395]], "relaxed_in": "r²SCAN", "starting_structure": "a calculated one from the Alexandria database"}, "ground_state": {"method": "r²SCAN", "program": "dft", "energy_above_hull_meV_per_atom": 43, "magnetic_order": "none"}, "notes_on_the_results": {"notes": ["By Löwdin's projections, Fe's d orbitals hold 6.97 electrons, and dxy + dx²−y² − (dxz + dyz)/2 − dz² is +0.10, with z along the axis of Vzz. These counts move charge from anions to cations, so they compare only between sites with like neighbours, and to about 0.03 electron. A positive imbalance makes Vzz more positive, but uneven p orbitals, which aren't counted, often outweigh it."]}, "run_times": {"this_property": ["r²SCAN single point with electric field gradients, 2 runs (22 atoms): 23 s (480 k-points) and 41 s (768 k-points) on 16 vCPUs (AMD EPYC).", "r²SCAN single point (22 atoms, 480 k-points): 32 s on 16 vCPUs (AMD EPYC).", "Together these used 26 vCPU-minutes."]}}